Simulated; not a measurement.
{"formula": "ZnMn2O4", "space_group": "I4_1/amd", "property": "relaxed structure and ground state", "method": {"name": "r²SCAN0", "program": "dft", "in_general": "The crystal is relaxed with density functional theory in a plane-wave PAW code, using r²SCAN0, a hybrid of r²SCAN with a quarter of exact exchange, with spin. DFT starts from a learned potential's guess (PET-MAD or PET-OMat) where that lies near the starting structure, and from the starting structure too where the guess goes far. A few collinear magnetic orders are tried wherever a moment survives, and the relaxation keeps the starting symmetry unless such an order lowers it. All this is at 0 K, for perfectly ordered crystals, without zero-point energy, spin–orbit coupling, a Hubbard U or long-range dispersion forces. Here r²SCAN relaxes each crystal first and searches its magnetic orders. r²SCAN0 then relaxes it again on a coarser k-mesh, and its energy is corrected to the usual mesh by the change that r²SCAN shows between the two. In HSE06, where we tested it, that leaves an error of about 2 meV per atom in an insulator, and up to 20 in a metal. Where both functionals give a crystal no moments and a gap of over 0.15 eV, and r²SCAN shows that the coarser mesh displaces its structure, that is corrected in the same way."}, "values": {"volume_Å3_per_atom": 10.61, "density_g_per_cm3": 5.35, "formation_energy_eV_per_atom": -2.014, "band_gap_eV": 4.1, "least_direct_gap_eV": 4.2, "magnetic_order": "antiferromagnetic", "net_spin_moment_μB_per_formula_unit": 0.0, "largest_atomic_spin_moment_μB": 3.35}, "structure": {"origin_choice": 2, "cell": {"a": 5.684, "c": 9.195}, "sites": [["Zn", "4a", 0, 0.75, 0.125], ["Mn", "8d", 0, 0, 0.5], ["O", "16h", 0, 0.0251, 0.2547]], "relaxed_in": "r²SCAN0", "starting_structure": "a measured one from the Crystallography Open Database", "before_relaxation": {"space_group": "I4_1/amd", "origin_choice": 2, "cell": {"a": 5.722, "c": 9.236}, "sites": [["Zn", "4a", 0, 0.75, 0.125], ["Mn", "8d", 0, 0, 0.5], ["O", "16h", 0, 0.023, 0.261]]}}, "measured": ["Measured at an unlisted temperature: a = 5.722 Å and c = 9.236 Å (Annales de Chimie, page 301, 1972; COD 9012842). The relaxed volume is 1.8% smaller. In the measured cell, the relaxed fractional coordinates put every atom within 0.06 Å of its measured place."], "notes_on_the_results": {"notes": ["Relaxed ZnMn₂O₄: space group I4_1/amd, 14 atoms in the primitive cell, 10.61 Å³ per atom, 5.35 g/cm³", "Neighbours: Zn has 4 O at 1.97 Å [ZnO₄ tetrahedron, angles 105 to 112°]. Mn has 6 O (4 at 1.91 and 2 at 2.26 Å) [MnO₆ octahedron, uneven bonds, angles 84 to 96°]. O has 3 Mn (2 at 1.91 and 1 at 2.26 Å) and 1 Zn at 1.97 Å. The shortest Mn–Mn distance is 2.84 Å, Zn–Mn 3.38 Å and Zn–Zn 3.66 Å.", "Formation energy: −2.014 eV per atom, from hcp Zn (space group P6_3/mmc), antiferromagnetic δ-Mn (space group Im-3m, not its usual form) and O₂ molecules.", "Magnetism: antiferromagnetic, with no net moment. Spins are opposed in all of the Mn–Mn pairs at 2.84 Å and in half at 3.05 Å. The spins form alternating (110) layers, 2.0 Å apart. The moments within atomic spheres, whose radii are about 0.4 of each atom's shortest bond and so grow with it, are Mn ±3.35, O ±0.05 μB. r²SCAN searched the magnetic orders from eight collinear starts, and its best with opposed spins was then relaxed in r²SCAN0, as were parallel spins. In r²SCAN0 it lies 40 meV per Mn below them. In r²SCAN itself, the best order with opposed spins lies 68 meV per Mn below parallel spins.", "This order strains the crystal by up to 0.3%, which is averaged out in the structure above.", "r²SCAN had relaxed the crystal to 10.75 Å³ per atom.", "Band gap (r²SCAN0): 4.10 eV, indirect, from a point near k = (0.35, 0.35, 0.45) to the zone-boundary point k = (0.5, 0.5, 0). The least direct gap is 4.20 eV, at a point near k = (0.5, 0.5, 0.5). On this structure r²SCAN's gap is 1.24 eV, from a point near k = (0.35, 0.35, 0.45) to a point near k = (0.5, 0.5, 0.5), and its least direct gap is 1.30 eV. Here k is in the reciprocal axes of the conventional cell."]}, "run_times": {"this_calculation": ["r²SCAN single point, 14 runs (spin-polarised): from 10 s (14 atoms, 75 k-points, light settings) to 24 s (28 atoms, 36 k-points, light settings) on 4 vCPUs, summing to 3.8 min.", "r²SCAN single point, 4 runs (spin-polarised): from 8 s (28 atoms, 54 k-points, light settings) to 11 s (14 atoms, 245 k-points) on 16 vCPUs, summing to 36 s.", "r²SCAN relaxation, 2 runs (14 atoms, spin-polarised, 6 steps): 6 s (5×5×5 k-mesh) and 7 s (75 k-points) on 16 vCPUs.", "r²SCAN0 single point, 2 runs (14 atoms, 32 k-points, spin-polarised): 16 s each on 16 vCPUs (AMD EPYC).", "PBEsol+U single point, 4 runs (14 atoms, 16 k-points, spin-polarised): 6 to 8 s each on 4 vCPUs (Intel Xeon), summing to 27 s.", "PBEsol+U search for the lowest filling of the orbitals, 2 runs (14 atoms, 16 k-points, spin-polarised, light settings): 9 to 15 s each on 4 vCPUs (Intel Xeon).", "r²SCAN0 single point, 2 runs (14 atoms, 32 k-points, spin-polarised): 61 to 62 s each on 16 vCPUs.", "r²SCAN0 relaxation, 2 runs (14 atoms, 32 k-points, spin-polarised, 5 steps): 70 to 92 s each on 16 vCPUs (AMD EPYC).", "r²SCAN single point with band energies, 2 runs (14 atoms, 245 k-points, spin-polarised): 9 s (bands at 47 k-points) and 10 s (bands at 131 k-points) on 16 vCPUs (AMD EPYC).", "r²SCAN0 single point with band energies (14 atoms, 4×4×4 k-mesh, bands at 1 k-point, spin-polarised): 37 s on 16 vCPUs (Intel Xeon).", "Together these used 2.2 vCPU-hours."]}}